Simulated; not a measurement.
{"formula": "ZnNiTi(PO4)3", "space_group": "R3c", "property": "orbital make-up of the electronic states", "method": {"name": "r²SCAN+U (U = 2.4 eV on Ni and 1.4 eV on Ti), with Löwdin's projections of the states", "program": "our DFT code", "known_error": "In our tests on eleven compounds of Cr to Ni, VASP's U, which acts on other orbitals than our DFT code's, gave the d states 1 to 9 points more of the valence edge, in one made the lowest empty state another band's, and moved the d states' centre up by up to 0.4 eV and the anion's p down by up to 0.6 in the five where those were compared, while another choice of orbitals often changes a share by 10 to 60% of itself."}, "notes": ["Our DFT code projects the states on free atoms' orbitals, made orthogonal by Löwdin's method, and our own script averages over energy, so counts and shares are approximate.", "A shell's centre is the mean energy of the middle 80% of its filled states, over all its element's atoms, and its marks are the means around their 10% and 90% points. Its count includes its share of the bonds, so a formally empty shell has one too.", "What a shell has below the lowest energy that is counted, as in the 2s bands of N, O and F, is left out, so its count can be short.", "In our tests against measurement (in arXiv:1505.05245 and arXiv:2007.11150), r²SCAN put the d states of Zn and Cd 1.6 to 3.2 eV too high.", "Energies are from the Fermi level, and states are counted down to −12 eV, or −17 for Zn 3d. A shell may have gaps between its marks, so its centre is a mean and needn't be a level. Weight in a distant band can pull a mark far out, and the centre too.", "The U lowers the filled states of the shell that it acts on and raises the empty ones, so these figures depend on its size.", "Densities of states are of both spins, and are converged to about 5%, except beside narrow peaks and in dips. Those at the Fermi level are averaged over about 0.1 eV, so beside a steep edge they take in its tail.", "The rest of the states lies in shells that aren't named, such as most elements' outer s, or in no orbital, as between the atoms. Most metals' empty p shells aren't projected on, so their neighbours' counts and shares take in part of that weight.", "The remaining notes are on the crystal's structure and ground state.", "r²SCAN+U can choose the wrong magnetic order, or give one to a crystal that really has none."], "caution": "The crystal's structure or ground state is in some doubt; see the notes after the results.", "values": {"filled_shells": {"Zn 3d": {"electrons_per_atom": 10.0, "centre_eV": -4.76, "lower_mark_eV": -6.0, "upper_mark_eV": -3.1}, "Ni 3d": {"electrons_per_atom": 8.0, "centre_eV": -3.04, "lower_mark_eV": -5.9, "upper_mark_eV": -1.0}, "Ti 3d": {"electrons_per_atom": 1.9, "centre_eV": -4.5, "lower_mark_eV": -7.8, "upper_mark_eV": -1.6}, "P 3p": {"electrons_per_atom": 1.0, "centre_eV": -5.55, "lower_mark_eV": -7.1, "upper_mark_eV": -2.6}, "O 2p": {"electrons_per_atom": 5.0, "centre_eV": -3.4, "lower_mark_eV": -7.2, "upper_mark_eV": -0.9}}, "states_at_the_fermi_level_per_eV_per_atom": 0.086, "mean_states_per_eV_per_atom_in_ranges_from_the_fermi_level": {"−1.5 to 0 eV": 0.61, "−0.3 to 0 eV": 0.11, "0 to 0.3 eV": 0.11, "0 to 1.5 eV": 0.037}, "shares_at_the_fermi_level_percent": {"O 2p": 73, "Ni 3d": 22, "P 3p": 1, "the rest": 4}, "states_at_the_fermi_level_per_eV_per_atom_of_its_element": {"Zn 3d": 0.007, "Ni 3d": 0.34, "Ti 3d": 0.004, "P 3p": 0.004, "O 2p": 0.094}}, "structure": {"cell": {"a": 8.508, "c": 20.428}, "sites": [["Zn", "6a", 0, 0, -0.0002], ["Ni", "6a", 0, 0, 0.1389], ["Ti", "6a", 0, 0, 0.354], ["P", "18b", 0.0389, 0.3741, 0.4127], ["O", "18b", 0.0058, 0.192, 0.8075], ["O", "18b", 0.0219, 0.1847, 0.4216], ["O", "18b", 0.1325, 0.4697, 0.3504], ["O", "18b", 0.1689, 0.4858, 0.74]], "relaxed_in": "r²SCAN+U (U = 2.4 eV on Ni and 1.4 eV on Ti)", "starting_structure": "a calculated one from the Alexandria database"}, "ground_state": {"method": "r²SCAN+U", "program": "our DFT code", "energy_above_hull_meV_per_atom": 75, "magnetic_order": "ferromagnetic"}, "notes_on_the_results": {"notes": ["Within 1.5 eV of the Fermi level the density of states, per eV and atom and averaged over about 0.1 eV, is highest (0.92) at −1.25 eV. It stays above half of that from −1.68 to −0.43 eV, which reaches beyond those 1.5 eV. Within 1.5 eV of the Fermi level it is lowest (0.000) at the upper end of that range.", "The remaining notes are on the crystal's structure and ground state.", "A distortion to a lower symmetry shifts atoms by up to 0.02 Å, which is averaged out in the structure that is given.", "The electrons with a U may settle in several states, and this is the lowest that a search found in this cell.", "The crystal comes out as a metal with its U, which suits insulators: a U favours moments, and an order of charges or orbitals that would open a gap can be missed."]}, "run_times": {"this_property": ["Our DFT code, r²SCAN+U single point with density of states (36 atoms, 5×5×5 k-mesh, 10×10×10 k-mesh for the density of states, spin-polarised): 13 min on 16 vCPUs (AMD EPYC)."]}}